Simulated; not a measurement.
{"formula": "Lu5Ge3", "space_group": "P6_3/mcm", "property": "relaxed structure and ground state", "method": {"name": "PBE", "program": "VASP 6.6.1", "in_general": "The crystal is relaxed with density functional theory in VASP, a plane-wave PAW code, using PBE, a GGA functional, with spin. DFT starts from a learned potential's guess (PET-MAD or PET-OMat) where that lies near the starting structure, and from the starting structure too where the guess goes far. A few collinear magnetic orders are tried wherever a moment survives, and the relaxation keeps the starting symmetry unless such an order lowers it. All this is at 0 K, for perfectly ordered crystals, without zero-point energy, spin–orbit coupling, a Hubbard U or long-range dispersion forces. VASP gives the energies, forces and stresses, and our own optimiser moves the atoms and the cell, with the stress corrected for the finite cutoff."}, "structure": {"cell": {"a": 8.296, "c": 6.218}, "sites": [["Lu", "4d", "1/3", "2/3", 0], ["Lu", "6g", 0.2406, 0, 0.25], ["Ge", "6g", 0.6056, 0, 0.25]], "relaxed_in": "PBE", "starting_structure": "a calculated one from the Materials Project", "before_relaxation": {"space_group": "P6_3/mcm", "cell": {"a": 8.233, "c": 6.204}, "sites": [["Lu", "4d", "1/3", "2/3", 0], ["Lu", "6g", 0.2412, 0, 0.25], ["Ge", "6g", 0.6064, 0, 0.25]]}}, "values": {"volume_Å3_per_atom": 23.17, "density_g_per_cm3": 9.79, "formation_energy_eV_per_atom": -0.77, "band_gap_eV": 0.0, "magnetic_order": "none"}, "notes_on_the_results": {"notes": ["Relaxed Lu₅Ge₃: space group P6_3/mcm, 16 atoms in the primitive cell, 23.17 Å³ per atom, 9.79 g/cm³", "Neighbours: Lu1 has 6 Ge at 2.99 Å and 8 Lu (2 at 3.11 and 6 at 3.58 Å). Lu2 has 5 Ge (2 at 2.86, 1 at 3.03 and 2 at 3.36 Å) and 10 Lu (2 at 3.46, 4 at 3.58 and 4 at 3.69 Å). Ge has 9 Lu at 2.86 to 3.36 Å. The shortest Ge–Ge distance is 3.57 Å.", "Formation energy: −0.770 eV per atom, from hcp Lu (space group P6_3/mmc) and Ge (space group Fd-3m).", "Magnetism: no moments. No lower state came from starting with parallel spins.", "Band gap (PBE): none, so it is a metal. The density of states at the Fermi level, averaged over about 0.1 eV, is 0.49 per eV per atom."]}, "run_times": {"this_calculation": ["VASP, PBE single point, 4 runs (16 atoms): from 61 s (80 k-points, light settings) to 2.8 min (80 k-points, spin-polarised, light settings) on 32 vCPUs, summing to 8.3 min.", "The learned potential PET-OMat, finite-difference Hessian to precondition DFT's relaxation (16 atoms): 10 s on 4 vCPUs (Intel Xeon).", "VASP, PBE relaxation (16 atoms, 80 k-points, 17 steps): 26 min on 32 vCPUs (AMD EPYC).", "VASP, PBE single point with band energies (16 atoms, 175 k-points, bands at 64 k-points): 4.8 min on 32 vCPUs (Intel Xeon).", "Together these used 21 vCPU-hours."]}}